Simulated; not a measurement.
{"property": "migration barrier of a dopant or an impurity", "host": "CaF2", "host_structure": "fluorite-type", "guest": "Zr", "defect": "interstitial Zr", "charge": 2, "unpaired_electrons": 2, "choice_of_charge": "A rough first look in r²SCAN tried the charges +4, +3 and +2. This one was taken as the lowest of those over part of the gap. It needn't be the stable one at a given Fermi level.", "definition": "The highest point of the lowest path that was found on which the guest can travel without end in at least one direction, counted from the defect's lowest form (a form is a relaxed local minimum), at a fixed charge and spin. As for diffusion in equilibrium, the path needn't pass through that form, though a guest that starts there has to get out of it first. The guest may take a host atom's site while that atom stays beside it (within 3.3 Å for the lowest form, unless the path has a lower one, and about 4.7 Å on the way, or 0.3 Å more in the larger cell). It leaves out the energy to form the defect, and any trapping at others.", "method": "Plane-wave PAW DFT in our DFT code, on the host's r²SCAN lattice, with the supercell fixed and all atoms free. Forms were relaxed from many starts and joined by climbing-image elastic bands, in r²SCAN at 420 eV, in 81 sites with one mean-value k-point. The search then went on from its low forms and hops in 324 sites with the Γ point. In all it took 93 relaxations and 61 bands in r²SCAN. r²SCAN's barrier is from single points on the deciding structures, at 520 eV with one mean-value k-point. HSE06's adds to each of those the change from r²SCAN to HSE06 in the 81-site cell, where both relaxed the forms and the bands. HSE06 had no search of its own. The number of unpaired electrons was held, and a path on which it changes could be lower. A charged cell has a uniform background, and no correction, which would nearly cancel in a barrier. There is no zero-point, thermal, spin–orbit or added dispersion term.", "known_errors": "Against measured barriers of interstitials, r²SCAN missed 13 in covalent semiconductors, mostly silicon, by 0.11 eV on average (at worst 0.75 too low); 5 of H, Li and He in TiO₂, SnO₂ and In₂O₃ by 0.42 eV on average (at worst 1.15 too low); and 10 loosely measured ones, most in nitrides, by 0.43 eV on average (at worst 1.15 too low). HSE06 did about as well. None was of a halogen or in HfO₂, ZrO₂ or Al₂O₃, and a measured barrier can include trapping or be along a harder direction. The search can miss a lower form or path. A second one, with other random starts and twice the effort, moved 3 of 97 barriers by over 0.1 eV. VASP, on the same structures, came within 0.02 eV of 18 r²SCAN barriers of closed-shell defects in hosts with a gap, on average, and 0.11 at worst.", "doubts": ["Some of these results are doubtful; see the notes after them."], "migration_barrier_eV": {"r2SCAN": 3.32, "HSE06": 3.18}, "r2SCAN_barrier_is_for_travel": "in all three dimensions", "directions": {"about": "These are r²SCAN's as relaxed, and those by extent count from form A. Directions and planes are in the conventional cell, and stand for their equivalents, which together may span more dimensions than one path does. All but the lowest had a lighter search, and so are upper bounds.", "r2SCAN_barriers_by_extent_of_travel_eV": {"in all three dimensions": 3.32}}, "path": {"about": "Structures and energies here are r²SCAN's as relaxed, before the final single points, and energies count from form A. A letter stands for all of a form's copies by symmetry, and a hop may be taken either way. Up to five of the lowest forms are listed, with those on the path. Other atoms than those named may lie well off their sites.", "forms": {"A": {"r2SCAN_energy_eV": 0.0, "is": "Zr between the sites. Nearest to the guest are 8 F at 2.26 Å."}, "B": {"r2SCAN_energy_eV": 0.74, "is": "Zr on a site of Ca, with a displaced Ca atom 2.9 Å from it. Nearest to the guest are 8 F at 2.26 to 2.43 Å."}, "C": {"r2SCAN_energy_eV": 2.05, "is": "Zr 0.7 Å from a site of Ca, with a displaced Ca atom 3.2 Å from it. Nearest to the guest are 6 F at 2.16 to 2.40 Å."}, "D": {"r2SCAN_energy_eV": 2.29, "is": "Zr on a site of Ca, with a displaced Ca atom 2.9 Å from it. Nearest to the guest are 8 F at 2.26 to 2.43 Å."}, "E": {"r2SCAN_energy_eV": 2.85, "is": "Zr between the sites. Nearest to the guest are 8 F at 2.23 to 2.34 Å."}}, "hops": [{"hop": 1, "between": ["A", "B"], "largest_moves": "Zr by 2.6 Å and Ca by 2.4 Å", "r2SCAN_energies_along_it_eV": [0.0, 0.25, 1.13, 2.33, 2.71, 2.51, 2.06, 1.15, 0.74]}, {"hop": 2, "between": ["B", "C"], "largest_moves": "F by 1.8 Å, F by 1.8 Å and Zr by 0.6 Å", "r2SCAN_energies_along_it_eV": [0.74, 0.95, 1.39, 1.52, 1.85, 2.09, 2.05]}, {"hop": 3, "between": ["C", "C"], "largest_moves": "Ca by 3.8 Å, F by 1.7 Å, F by 1.7 Å and Zr by 0.6 Å", "r2SCAN_energies_along_it_eV": [2.05, 2.59, 2.93, 2.9, 3.26, 3.32, 3.18, 2.89, 2.75, 2.05], "is_the_highest": true, "its_moments_or_occupations_change_on_the_way": true}], "a_sequence_of_hops_that_repeats": [1, 2, 3, 2, 1], "at_the_highest_saddle": "Nearest to the guest are 6 F at 2.17 to 2.21 Å and 2 Ca at 2.67 Å."}, "r2SCAN_as_relaxed_by_sites_in_the_supercell_eV": {"81": 3.52, "324": 3.32, "81, for the larger cell's form and saddle": 3.9}, "structures": {"about": "The cells are the host's r²SCAN ones. The atoms are those within 4.5 Å of the guest, in Å from it, as r²SCAN relaxed them. The saddle needn't lie beside the lowest form.", "space_group": "Fm-3m (225)", "conventional_cell_ang": [[5.439, 0.0, 0.0], [0.0, 5.439, 0.0], [0.0, 0.0, 5.439]], "supercell_ang": [[0.0, 0.0, 16.316], [16.316, 0.0, 0.0], [0.0, 16.316, 0.0]], "lowest_form": ["Zr 0.00 0.00 0.00", "F -1.31 -1.31 1.31", "F 1.31 1.31 -1.31", "F 1.31 1.31 1.31", "F 1.31 -1.31 1.31", "F -1.31 1.31 1.31", "F 1.31 -1.31 -1.31", "F -1.31 -1.30 -1.31", "F -1.31 1.31 -1.31", "Ca -3.00 0.00 0.00", "Ca 0.00 0.00 -3.00", "Ca 0.00 3.00 0.00", "Ca 0.00 0.00 3.00", "Ca 3.00 0.00 0.00", "Ca 0.00 -3.00 0.00"], "highest_saddle": ["Zr 0.00 0.00 0.00", "F 1.97 0.64 -0.66", "F -1.97 -0.65 0.65", "F 1.09 0.04 1.92", "F -1.09 -0.05 -1.92", "F -1.10 1.92 0.03", "F 1.09 -1.92 -0.05", "Ca -0.32 -1.88 1.87", "Ca 0.32 1.87 -1.88", "F -1.34 -0.17 3.01", "F 1.34 3.01 -0.17", "F 1.34 0.16 -3.02", "F -1.34 -3.02 0.16", "Ca 2.88 1.46 1.28", "Ca -2.88 1.28 1.46", "Ca -2.87 -1.48 -1.29", "Ca 2.88 -1.29 -1.48", "F -1.39 2.66 2.64", "F 1.39 2.64 2.66", "F 1.39 -2.67 -2.65", "F -1.39 -2.65 -2.68", "F 1.38 -2.84 2.82", "F -1.38 2.82 -2.84", "F -4.24 0.01 -0.02", "F 4.24 -0.02 0.01", "Ca -0.06 1.39 4.09", "Ca 0.06 4.09 1.39", "Ca 0.06 -1.40 -4.10", "Ca -0.06 -4.10 -1.40"]}, "notes_on_the_results": {"doubts": ["r²SCAN's barrier changed by -0.58 eV from the smaller supercell to the larger, so it may not be converged in the cell's size.", "The lowest form's or the saddle's largest moves, in the smaller cell and then in HSE06, add up to over 0.8 Å, so HSE06's value is less sure."]}, "warnings_in_any_run_including_those_set_aside": {"cutoff_below_recommended": "The cutoff of 420 eV is below the recommended 500 eV.", "changed_orbitals": "An atom's p, d or f electrons moved to other orbitals or atoms between two SCF runs.", "neb_electronic_states": "The barrier may be based on energies from two different electronic states.", "changed_spin": "The magnetic moment of an atom or the cell changed by 0.3 Bohr magnetons between two SCF runs.", "neb_end_point": "The last end point is at least 2.510 eV higher than another geometry on the same side of the energy maximum, so the barrier from this end point is underestimated."}, "run_times": ["a first look at one charge, with several r²SCAN relaxations side by side, in our DFT code (82 atoms): 329 s on 16 vCPUs (AMD EPYC).", "a stretch of the search, which is many r²SCAN relaxations and elastic bands, in our DFT code, 3 runs (82 atoms): 750 to 6,261 s each on 16 vCPUs (AMD EPYC).", "r²SCAN single point, in our DFT code, 4 runs (82 atoms): 14 to 20 s each on 16 vCPUs (AMD EPYC).", "a stretch of the search, which is many r²SCAN relaxations and elastic bands, in our DFT code, 2 runs (325 atoms): 769 to 6,801 s each on 32 vCPUs (AMD EPYC).", "r²SCAN single point, at the higher cutoff and on the finer mesh, in our DFT code, 3 runs (325 atoms): 312 to 427 s each on 16 vCPUs (AMD EPYC).", "relaxations in r²SCAN and then in HSE06, in our DFT code (82 atoms): 131 s on 16 vCPUs (AMD EPYC).", "elastic bands in r²SCAN and then in HSE06, with their ends' relaxations, in our DFT code, 2 runs (82 atoms): 689 to 2,574 s each on 16 vCPUs (AMD EPYC).", "HSE06 single point, in our DFT code (82 atoms): 141 s on 16 vCPUs (AMD EPYC)."]}